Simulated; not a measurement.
{"formula": "Co8Ni3", "space_group": "C2/m", "property": "magnetic ground state among collinear orders", "method": {"name": "r²SCAN", "program": "dft", "known_error": "On metals of V to Ni other than oxides and halides in our tests, it told rightly whether a magnet has a net moment or is an antiferromagnet in 82 of 96, made strong magnets' net moments 14% too large on average, and gave moments to 13 of 22 that have no magnetic order. Its competing phases and elements may have used one too. Put on one zero, their energies agreed within 0.13 meV per atom in nine of ten, but about one magnetic run in fifty ended in another state."}, "notes": ["The moments are spins alone, and a site's is that within a sphere whose radius is about 0.4 of its atom's shortest bond.", "A label such as Co1 counts that element's sites, in the structure's order.", "Moments that are too large can reverse the polarisation's sign, as they do in iron.", "r²SCAN puts the magnetic metals Cr, Fe and Co too low in energy beside many of their compounds, so one that has been made can seem unstable, most of all where that element is among its competing phases.", "In our tests r²SCAN made most magnetic metals' net moments too large, a few by over half. A weak moment can be several times too large, and even a large one may not be real."], "caution": "Some of these results are doubtful; see the notes after them.", "values": {"magnetic_order": "ferromagnetic", "kind_of_order_is_decided_in_this_method": true, "net_moment_μB_per_formula_unit": 16.76, "magnetisation_T": 1.66, "site_moments_μB": {"Co1": 1.98, "Co2": 2.01, "Co3": 1.98, "Co4": 1.93, "Ni1": 0.7, "Ni2": 0.72}, "spin_polarisation_at_fermi_level_percent": -66, "list_of_orders": [{"order": "parallel spins", "energy_meV_per_magnetic_atom": 0}, {"order": "spins opposed in none of the Ni2–Ni2 pairs at 2.43 Å, none of the Co1–Co3 pairs at 2.44 Å, none of the Co2–Ni2 pairs at 2.46 Å and 1/4 of the Co2–Co4 pairs at 2.46 Å (0.8 μB on only 2/3 of the Ni)", "energy_meV_per_magnetic_atom": 74}, {"order": "spins opposed in all of the Ni2–Ni2 pairs at 2.43 Å, all of the Co1–Co3 pairs at 2.44 Å, none of the Co2–Ni2 pairs at 2.46 Å and none of the Co2–Co4 pairs at 2.46 Å", "energy_meV_per_magnetic_atom": 84}]}, "structure": {"cell": {"a": 7.753, "b": 3.534, "c": 8.907, "beta": 105.88}, "sites": [["Co", "4i", 0.1819, 0, 0.2733], ["Co", "4i", 0.2726, 0, 0.9088], ["Co", "4i", 0.3627, 0, 0.5452], ["Co", "4i", 0.4536, 0, 0.1819], ["Ni", "2a", 0, 0, 0], ["Ni", "4i", 0.0902, 0, 0.6353]], "relaxed_in": "r²SCAN", "starting_structure": "a calculated one from the Alexandria database"}, "ground_state": {"method": "r²SCAN", "program": "dft", "energy_above_hull_meV_per_atom": 22}, "notes_on_the_results": {"notes": ["By their coarse meshes of k-points, the list's energies can be several meV off.", "The polarisation is averaged over about 0.1 eV, and is negative since it favours the minority spin.", "This is the lowest state found from 47 collinear starts. The list's distances and energies, per Co or Ni atom, are from rougher runs with fewer k-points, on the structure relaxed from parallel spins. With the two compared states relaxed and with the full k-points, the best other state lies 68 meV per Co or Ni atom higher. The list leaves out further states, from +126 up."]}}